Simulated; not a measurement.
{"formula": "Y2Co2IrB6", "space_group": "Cmmm", "property": "Bader charges", "method": {"name": "r²SCAN, with Bader's analysis of the density", "program": "our DFT code", "known_error": "In our tests on over 100 crystals, our DFT code's and VASP's mean charges of an element differed by 0.01 e in the median, and by about 0.3 e at most, in perchlorates, where our DFT code's match a calculation with all the electrons."}, "notes": ["Sites are numbered by element in the order of the structure's list, and are given only where an element's atoms differ by 0.05 e or more.", "A Bader charge is not an oxidation state: in a salt it's usually smaller, and in an alloy it also counts how the atoms share the space.", "Our own script averages the atoms' charges, and gives any maximum of the density on a bond between two like atoms of a non-metal or metalloid to those atoms.", "Electrons between the atoms, as in an electride, count as an atom's unless the density has a maximum there.", "The values leave out spin–orbit coupling.", "The remaining notes are on the crystal's structure and ground state.", "r²SCAN puts the magnetic metals Cr, Fe and Co too low in energy beside many of their compounds, so one that has been made can seem unstable, most of all where that element is among its competing phases."], "values": {"mean_charges_e": {"Y": 1.83, "Co": 0.01, "Ir": -0.85, "B": -0.47}, "charges_of_unlike_sites_e": {"B1": -0.54, "B2": -0.44}, "mean_basin_volumes_Å3": {"Y": 12.6, "Co": 10.9, "Ir": 17.9, "B": 9.0}}, "structure": {"cell": {"a": 7.931, "b": 8.553, "c": 3.505}, "sites": [["Y", "4i", 0, 0.2222, 0], ["Co", "4g", 0.2667, 0, 0], ["Ir", "2c", 0.5, 0, 0.5], ["B", "4h", 0.1092, 0, 0.5], ["B", "8q", 0.237, 0.3534, 0.5]], "relaxed_in": "r²SCAN", "starting_structure": "a calculated one, made by putting other elements into a structure from the Materials Project or the Crystallography Open Database and relaxing it with the learned potential PET-OMat"}, "ground_state": {"method": "r²SCAN", "program": "our DFT code", "energy_above_hull_meV_per_atom": 31, "magnetic_order": "none"}, "run_times": {"this_property": ["Our DFT code, r²SCAN single point with Bader charges (11 atoms, 800 k-points): 37 s on 4 vCPUs (AMD EPYC)."]}}